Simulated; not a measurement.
{"formula": "RhAs2", "space_group": "P2_1/c", "property": "point defect", "of": {"defect": "Ge on As's site", "site": ["As", "4e", 0.1614, 0.1291, 0.8182]}, "method": {"name": "HSE06 supercell at one k-point, with the atoms held where r²SCAN left them after a search in PBEsol, and corrected for its size", "program": "VASP 6.6.1, with our DFT code for the band gap and the permittivities, and pydefect 0.10.1 for the correction", "known_error": "Only two deep acceptors' levels were checked, which were 0.06 and 0.13 eV deeper than measured."}, "notes": ["Only the nearest neighbours are listed, so longer bonds may be left out."], "caution": "Some of these results are doubtful; see the notes after them.", "values": {"host_band_gap_eV": 0.72, "stable_charges": [0, -1], "transition_levels": [{"charges": "0/-1", "above_valence_band_eV": null, "below_conduction_band_eV": null}]}, "structure": {"cell": {"a": 6.092, "b": 6.106, "c": 6.178, "beta": 114.17}, "sites": [["Rh", "4e", 0.2278, 0.0009, 0.2114], ["As", "4e", 0.1614, 0.1291, 0.8182], ["As", "4e", 0.3434, 0.6274, 0.1311]], "relaxed_in": "r²SCAN", "starting_structure": "a calculated one from the Materials Project"}, "ground_state": {"method": "r²SCAN", "program": "our DFT code", "energy_above_hull_meV_per_atom": 0, "magnetic_order": "none"}, "notes_on_the_results": {"notes": ["Charges from +1 to −1 were calculated, in a supercell of 72 atoms whose images lie 11.3 Å apart. There, at one mean-value k-point, away from Γ, VASP relaxed seven defect structures with PBEsol, and then, with r²SCAN, the best at each charge that the defect held. A relaxation stops, often at its first step in the second functional, once it is predicted to gain under 4 meV more in the first or 8 meV in the second, and that gain is counted. One that runs out of steps may have up to 50 meV left. The size correction (after Kumagai and Oba) uses a static permittivity of 28 to 30 by axis, from our DFT code's perturbation theory with r²SCAN. That functional gives this crystal a direct gap of only 0.54 eV, so the permittivity is a rough one, from a coarse k-mesh that avoids the points of high symmetry. Of two sites it is on the one that is lowest at a charge of −1, by 0.03 eV in PBEsol. Its other charges were started only there, and on another site its levels may differ.", "VASP then ran HSE06 on two of the defect's structures and on the perfect cell, with the atoms held. Those are the states that were stable in r²SCAN or might become so, and the hybrid hasn't tested any other charge. The valence-band top is the perfect cell's highest level, moved by r²SCAN's step from its k-point to the true top, and the gap of 0.7 eV is HSE06's by our DFT code.", "A carrier is widely spread in the hybrid. In so small a cell its exchange with itself and the size correction then make its level too deep, so that isn't settled. In our tests such acceptors came out 0.15 to 0.35 eV deeper than measured.", "As the Fermi level rises through the gap, the defect's charge goes from 0 to −1. (0/−1) isn't settled, and came out 0.10 eV above the valence-band top and 0.62 eV below the conduction-band bottom. No positive state was found to be stable in the gap.", "Counting from the valence-band top, the study from r²SCAN's energies, in the same gap, has (0/−1) shallow, under 0.01 eV from the valence-band top by a hydrogen-like model.", "At a charge of −1, it has 3 Rh at 2.43 to 2.48 Å and 1 As at 2.47 Å, where As had 3 Rh at 2.43 Å and 1 As at 2.46 Å. At a charge of 0, with one unpaired electron and 38% of the atoms' spin on one Ge, three Rh and three As, it has 3 Rh at 2.44 to 2.49 Å and 1 As at 2.46 Å, where As had 3 Rh at 2.43 Å and 1 As at 2.46 Å.", "At a charge of 0 a carrier has a wide orbital, which in so small a cell gains up to 0.10 eV too much by exchange with itself, so it may be bound that much less.", "The remaining notes are on the crystal's structure and ground state.", "An estimate puts this formula's other structure higher. It rests on a stored DFT result in ABINIT's r²SCAN, shifted by a fit to the scale of our DFT code's r²SCAN. Only the shift depends on a structure that a learned potential relaxed.", "In r²SCAN, a gap as narrow as this crystal's is often half the real one, or less."]}, "run_times": {"this_property": ["Our DFT code, r²SCAN single point (12 atoms, 48 k-points): 6 s on 4 vCPUs (AMD EPYC).", "Our DFT code, HSE06 single point with band energies (12 atoms, 72 k-points, bands at 7 k-points): 2.9 min on 16 vCPUs (AMD EPYC).", "Our DFT code, r²SCAN single point with band energies (12 atoms, 96 k-points, bands at 4 k-points): 9 s on 4 vCPUs (AMD EPYC).", "Our DFT code, r²SCAN DFPT permittivity and Born charges with their ground state (12 atoms, 40 k-points): 3.3 min on 16 vCPUs (AMD EPYC).", "Our DFT code, r²SCAN DFPT Γ-point phonons with their ground state (12 atoms, 40 k-points): 11 min on 16 vCPUs (AMD EPYC).", "pydefect, finite-size charge corrections, 8 runs: 2 to 3 s each on 4 vCPUs (AMD EPYC), summing to 22 s.", "Its runs, timed or not, include those on the perfect crystal, and the semilocal search for the defect's structures."]}}